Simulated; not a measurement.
{"material": "amorphous SiO₂/largely crystalline HfO₂ with an oxide layer of 50% Al and 50% Lu", "family": "dipole layers between amorphous silica and largely crystalline hafnia", "design": {"dopant": "Al", "codopant": "Lu", "share": 50}, "added_cations_1e14_per_cm2": {"Al": 3.63, "Lu": 3.63}, "method": "Learned potentials made this structure. NEP89 quenched the two films, and PET-MAD relaxed them, and then, with every mass set to 25 u, melted the middle of the stack at 5000 K, held it at 3200 K for 4.5 ps, cooled it to 1400 K in 9 ps and then to 100 K, and relaxed it. r²SCAN at 500 eV (PAW, Γ point, dipole correction) then relaxed it for up to 12 steps, towards 0.12 eV/Å. Atoms tagged 0 stayed where the potentials put them, and those tagged 2 moved as one body. The undoped stacks' and crystalline oxides' values were calculated beforehand in the DFT code, with the same PAW files. A threshold shift is the vacuum step of a blank, which is the same stack with a layer of HfO₂, less this stack's.", "check_against_measurements": "This method missed its check: for six elements, differences between mean shifts were 0.32 V off, where 0.25 was allowed and predicting no change gives 0.44. That supports a large change's direction, and not its size. The other quantities are unchecked. Measured with Al alone, in other stacks: +40 mV for each 10¹⁴/cm² (Suarez-Segovia et al., IEEE Electron Device Letters), and +0.12 V for 0.56 nm of its oxide (Zheng et al., IEEE Transactions on Electron Devices, 2022). No measured shift was compared for Lu.", "limits": "There is no silicon channel, gate metal or fixed charge, and the layer was put at the interface by hand. The potentials have no explicit long-range electrostatics. PET-MAD's energies favour large dipoles more than r²SCAN's do, so it probably exaggerates differences between layers. The slab's free faces can set its gap. The melt's height is fixed by an assumed volume for each oxide, which the added thickness mostly repeats.", "note": "This is one small glass. Its step scatters from glass to glass by 0.6 to 1.2 V, depending on the layer, so only the mean of many is a prediction. A state's shares are as the DFT code divides it among the atoms, and another division would give other shares.", "zero_of_the_shifts": "The blank only adds HfO₂ to HfO₂, which should shift nothing, yet its vacuum step lies 0.26 ± 0.05 V from that of the stack with no layer, for an unknown cause. So the zero of these shifts is unsure by about that much, and those from the blank were mostly more negative than the measured ones. This layer's mean shift is negative from the blank and positive from the stack with no layer, so the calculation doesn't show which way it moves a threshold.", "threshold_shift_of_all_cells_V": {"mean": -0.135, "standard_error": 0.084, "cells": 128, "mean_from_the_stack_with_no_layer": 0.13}, "r2SCAN": {"vacuum_step_hafnia_less_silica_eV": -1.222, "slab_gap_eV": 4.28, "highest_filled_state_shares": {"Si": 0.0, "O": 0.94, "Hf": 0.04, "Lu": 0.01, "Al": 0.01}, "lowest_empty_state_shares": {"Si": 0.0, "O": 0.39, "Hf": 0.61, "Lu": 0.0, "Al": 0.0}, "threshold_shift_V": -0.019, "largest_force_left_eV_per_angstrom": 0.107, "dopants": {"Al": {"effective_coordination_number": 4.32, "oxygen_bond_angstrom": 1.829, "share_of_its_oxygens_on_Si": 0.2, "share_of_its_oxygens_on_Hf": 0.8}, "Lu": {"effective_coordination_number": 4.98, "oxygen_bond_angstrom": 2.185, "share_of_its_oxygens_on_Si": 0.53, "share_of_its_oxygens_on_Hf": 0.47}}, "Si_O_Si_bridges": 43, "oxygens_on_one_Si": 10, "O_O_bonds": 0}, "structure_from_the_learned_potentials": {"cell_angstrom": [10.5, 10.5, 29.0], "elements": "Si Si O O O O Si Si O Si Si Si O O Si O O O O O Si Si Si O Si Si O O Si Si O Si O O O O O Si Si O O O O O O O O O O O Si O Si O O O Si O O O Si O O O O O O O O Si Si O O O O O Hf Hf Hf O O O Hf O O O O O Hf O Hf O Hf O O O O Hf O O Hf O Hf Hf Hf O O Hf Hf O Hf O O O O O Hf O O O O O Hf Hf Hf O Hf O Hf O O O O O O Hf O O O O O Hf O Hf O O O Lu O O Al O Lu Al O O O O Lu Al O O Al Lu", "tags": "11101110100010000010101010011111000100001110011001001010010111100110010111211111121212222121212112221222111211222212111221212112221111222222112111111111111111111111", "positions_angstrom": [[3.774, 0.266, 13.632], [8.076, 1.105, 9.344], [1.873, 5.69, 9.709], [2.651, 1.291, 7.357], [4.337, 9.308, 13.109], [7.953, 0.668, 12.948], [4.064, 7.892, 12.304], [8.625, 1.405, 6.247], [9.153, 8.955, 11.924], [2.862, 2.906, 7.287], [1.826, 6.92, 8.64], [10.411, 3.842, 6.198], [5.136, 6.644, 12.5], [6.499, 3.457, 7.521], [7.624, 4.631, 7.565], [4.256, 3.054, 6.366], [7.015, 5.874, 6.741], [8.949, 10.359, 5.825], [7.017, 8.213, 13.3], [7.37, 8.236, 5.699], [9.115, 0.152, 12.002], [3.783, 0.12, 7.394], [2.92, 4.491, 10.04], [3.461, 9.398, 6.363], [7.829, 7.93, 11.94], [7.291, 8.768, 8.905], [8.755, 1.414, 7.891], [8.376, 6.443, 12.013], [0.667, 0.15, 14.081], [7.777, 4.01, 10.473], [0.138, 0.352, 12.547], [5.155, 5.146, 11.827], [2.096, 7.242, 5.494], [6.136, 8.044, 8.015], [7.091, 1.838, 5.761], [4.381, 4.176, 12.888], [9.135, 4.276, 7.11], [0.604, 6.722, 5.981], [6.324, 7.329, 6.552], [3.176, 3.6, 8.746], [3.864, 1.557, 12.619], [2.258, 0.297, 14.16], [7.471, 2.474, 9.986], [7.843, 4.937, 9.128], [9.776, 2.42, 5.616], [7.269, 8.124, 10.407], [1.651, 8.283, 9.487], [1.421, 3.504, 6.781], [3.222, 7.095, 7.817], [0.251, 5.99, 12.758], [3.409, 7.758, 6.339], [8.639, 8.682, 7.946], [9.304, 5.236, 12.59], [4.869, 7.239, 5.83], [4.09, 8.185, 10.703], [10.0, 7.893, 5.716], [8.78, 8.806, 6.298], [2.198, 9.78, 11.331], [7.026, 10.352, 9.153], [9.145, 4.14, 11.348], [3.17, 3.044, 12.661], [6.572, 4.503, 11.457], [2.494, 3.478, 11.225], [5.224, 0.85, 7.17], [3.758, 9.966, 8.855], [2.127, 3.387, 13.806], [4.303, 5.214, 10.457], [0.204, 5.249, 5.361], [0.657, 6.54, 7.599], [2.965, 9.189, 10.063], [5.748, 2.313, 6.649], [9.154, 0.615, 10.452], [6.303, 3.799, 17.799], [6.332, 2.411, 19.945], [7.98, 2.542, 23.634], [9.15, 8.629, 17.964], [6.874, 7.508, 15.229], [5.23, 4.201, 19.49], [5.26, 7.812, 19.368], [4.733, 0.619, 14.923], [5.589, 0.691, 17.738], [2.73, 6.046, 23.627], [10.22, 7.595, 19.427], [10.421, 2.544, 23.577], [2.895, 0.815, 18.52], [7.982, 6.04, 23.629], [2.723, 9.545, 23.631], [10.375, 7.797, 21.62], [9.126, 7.793, 23.206], [8.647, 7.022, 15.44], [6.539, 9.541, 22.106], [1.134, 2.526, 19.974], [9.127, 0.79, 23.209], [1.138, 6.109, 20.026], [7.652, 4.288, 21.817], [3.917, 9.447, 19.791], [9.284, 5.915, 19.054], [3.873, 0.792, 23.207], [5.125, 0.791, 21.622], [7.654, 0.789, 21.82], [4.917, 4.091, 16.235], [5.126, 7.79, 21.62], [3.873, 7.794, 23.204], [3.876, 4.293, 23.208], [10.284, 0.984, 19.481], [3.094, 9.722, 16.627], [3.593, 2.513, 16.753], [1.29, 6.046, 22.1], [7.399, 9.642, 17.834], [6.044, 6.031, 19.993], [6.54, 6.04, 22.105], [7.653, 7.793, 21.818], [5.125, 4.292, 21.624], [10.377, 0.792, 21.621], [0.809, 9.627, 19.792], [10.422, 6.045, 23.574], [2.426, 5.949, 17.353], [6.43, 9.481, 19.836], [1.515, 4.209, 18.04], [2.403, 7.797, 21.812], [2.405, 0.796, 21.815], [3.517, 7.415, 18.366], [6.539, 2.538, 22.107], [7.62, 2.344, 18.206], [1.287, 9.546, 22.101], [8.396, 0.535, 19.099], [4.687, 0.854, 19.583], [10.417, 9.546, 23.576], [1.29, 2.545, 22.103], [2.728, 2.545, 23.632], [0.436, 1.528, 17.659], [7.042, 9.441, 15.788], [9.13, 2.932, 19.328], [8.82, 3.396, 16.551], [5.164, 9.541, 23.574], [9.127, 4.29, 23.204], [5.17, 2.541, 23.58], [5.172, 6.045, 23.58], [7.975, 9.542, 23.639], [2.404, 4.295, 21.817], [4.124, 4.936, 18.013], [0.024, 4.417, 19.476], [10.376, 4.291, 21.618], [2.478, 9.227, 18.4], [8.168, 0.994, 16.689], [6.424, 2.93, 15.219], [1.085, 6.237, 15.801], [10.344, 7.914, 16.064], [0.416, 9.029, 14.295], [8.749, 4.536, 13.922], [4.008, 0.747, 16.628], [1.077, 7.7, 17.897], [1.973, 5.479, 14.048], [2.38, 2.566, 18.378], [3.503, 5.436, 15.655], [6.286, 7.917, 17.648], [10.322, 1.124, 14.984], [6.434, 5.47, 15.543], [0.838, 8.326, 12.212], [7.744, 4.196, 15.299], [3.79, 2.773, 19.579], [2.647, 7.277, 12.843], [9.762, 1.877, 16.392], [6.936, 0.847, 14.788]]}, "structure_after_r2SCAN": {"cell_angstrom": [10.5, 10.5, 29.0], "elements": "Si Si O O O O Si Si O Si Si Si O O Si O O O O O Si Si Si O Si Si O O Si Si O Si O O O O O Si Si O O O O O O O O O O O Si O Si O O O Si O O O Si O O O O O O O O Si Si O O O O O Hf Hf Hf O O O Hf O O O O O Hf O Hf O Hf O O O O Hf O O Hf O Hf Hf Hf O O Hf Hf O Hf O O O O O Hf O O O O O Hf Hf Hf O Hf O Hf O O O O O O Hf O O O O O Hf O Hf O O O Lu O O Al O Lu Al O O O O Lu Al O O Al Lu", "tags": "11101110100010000010101010011111000100001110011001001010010111100110010111211111121212222121212112221222111211222212111221212112221111222222112111111111111111111111", "positions_angstrom": [[4.184, 0.324, 13.426], [8.115, 1.079, 9.334], [1.981, 5.71, 9.717], [2.651, 1.291, 7.357], [4.707, 9.363, 12.89], [8.264, 0.764, 12.722], [4.339, 7.922, 12.183], [8.625, 1.405, 6.247], [9.449, 9.024, 11.793], [2.862, 2.906, 7.287], [1.826, 6.92, 8.64], [10.411, 3.842, 6.198], [5.432, 6.699, 12.331], [6.499, 3.457, 7.521], [7.624, 4.631, 7.565], [4.256, 3.054, 6.366], [7.015, 5.874, 6.741], [8.949, 10.359, 5.825], [7.372, 8.181, 13.222], [7.37, 8.236, 5.699], [9.442, 0.212, 11.823], [3.783, 0.12, 7.394], [3.051, 4.523, 10.029], [3.461, 9.398, 6.363], [8.15, 7.966, 11.846], [7.291, 8.768, 8.905], [8.755, 1.414, 7.891], [8.869, 6.539, 11.806], [1.085, 0.218, 13.767], [7.924, 3.985, 10.443], [0.44, 0.564, 12.31], [5.373, 5.185, 11.742], [2.096, 7.242, 5.494], [6.136, 8.044, 8.015], [7.091, 1.838, 5.761], [4.561, 4.269, 12.836], [9.135, 4.276, 7.11], [0.604, 6.722, 5.981], [6.324, 7.329, 6.552], [3.176, 3.6, 8.746], [4.184, 1.617, 12.397], [2.673, 0.336, 13.973], [7.558, 2.449, 10.012], [7.843, 4.937, 9.128], [9.776, 2.42, 5.616], [7.413, 8.13, 10.392], [1.678, 8.264, 9.53], [1.421, 3.504, 6.781], [3.222, 7.095, 7.817], [0.696, 5.885, 12.499], [3.409, 7.758, 6.339], [8.639, 8.682, 7.946], [9.698, 5.238, 12.346], [4.869, 7.239, 5.83], [4.225, 8.126, 10.565], [10.0, 7.893, 5.716], [8.78, 8.806, 6.298], [2.387, 9.698, 11.364], [7.026, 10.352, 9.153], [9.386, 4.138, 11.145], [3.419, 3.048, 12.604], [6.807, 4.52, 11.498], [2.642, 3.553, 11.248], [5.224, 0.85, 7.17], [3.758, 9.966, 8.855], [2.442, 3.31, 13.825], [4.494, 5.169, 10.378], [0.204, 5.249, 5.361], [0.657, 6.54, 7.599], [3.059, 9.14, 10.046], [5.748, 2.313, 6.649], [9.337, 0.582, 10.257], [6.928, 4.012, 17.512], [7.003, 2.648, 19.653], [8.698, 2.777, 23.319], [9.804, 8.849, 17.724], [7.43, 7.659, 15.197], [5.884, 4.438, 19.187], [5.935, 8.039, 19.081], [5.221, 0.756, 14.638], [6.209, 0.882, 17.432], [3.448, 6.282, 23.313], [10.911, 7.821, 19.149], [11.139, 2.78, 23.262], [3.548, 1.014, 18.207], [8.7, 6.276, 23.314], [3.441, 9.781, 23.317], [11.093, 8.033, 21.305], [9.844, 8.029, 22.892], [9.198, 7.073, 15.27], [7.257, 9.777, 21.792], [1.832, 2.748, 19.664], [9.845, 1.026, 22.894], [1.854, 6.332, 19.696], [8.37, 4.524, 21.502], [4.61, 9.68, 19.504], [9.976, 6.148, 18.762], [4.591, 1.028, 22.892], [5.844, 1.027, 21.307], [8.373, 1.025, 21.506], [5.47, 4.281, 15.978], [5.844, 8.026, 21.305], [4.592, 8.03, 22.889], [4.594, 4.529, 22.894], [10.967, 1.206, 19.182], [3.786, 9.857, 16.359], [4.177, 2.697, 16.473], [2.008, 6.282, 21.786], [8.083, 9.904, 17.573], [6.731, 6.262, 19.68], [7.258, 6.276, 21.791], [8.372, 8.028, 21.504], [5.844, 4.528, 21.309], [11.095, 1.028, 21.306], [1.502, 9.85, 19.505], [11.14, 6.281, 23.259], [3.03, 6.171, 17.112], [7.137, 9.688, 19.532], [2.16, 4.402, 17.739], [3.122, 8.033, 21.498], [3.123, 1.032, 21.5], [4.193, 7.618, 18.11], [7.257, 2.774, 21.792], [8.297, 2.61, 17.953], [2.005, 9.782, 21.787], [9.085, 0.776, 18.829], [5.348, 1.093, 19.284], [11.136, 9.782, 23.261], [2.008, 2.781, 21.789], [3.446, 2.781, 23.318], [1.072, 1.765, 17.355], [7.786, 9.637, 15.548], [9.811, 3.162, 19.095], [9.437, 3.613, 16.314], [5.882, 9.777, 23.26], [9.845, 4.526, 22.889], [5.888, 2.777, 23.266], [5.89, 6.281, 23.265], [8.693, 9.778, 23.325], [3.122, 4.53, 21.502], [4.729, 5.152, 17.75], [0.697, 4.636, 19.173], [11.094, 4.527, 21.304], [3.162, 9.417, 18.124], [8.759, 1.239, 16.468], [6.966, 3.107, 15.02], [1.572, 6.348, 15.624], [10.863, 8.058, 15.837], [0.789, 9.102, 13.988], [9.198, 4.587, 13.703], [4.595, 0.932, 16.376], [1.742, 7.939, 17.6], [2.397, 5.452, 13.921], [3.027, 2.771, 18.069], [4.028, 5.621, 15.409], [6.942, 8.125, 17.342], [10.782, 1.143, 14.765], [6.953, 5.638, 15.339], [1.058, 8.11, 12.04], [8.267, 4.375, 15.126], [4.458, 2.982, 19.267], [2.964, 7.294, 12.787], [10.365, 2.077, 16.102], [7.43, 1.02, 14.598]]}, "run_times": ["melt and quench of 2 cells with the learned potential PET-MAD, 64 runs (164 atoms): 1,995 to 9,779 s each on 4 vCPUs (AMD EPYC, Intel Xeon).", "r²SCAN relaxation, 128 runs (164 atoms): 112 to 1,323 s each on 16 vCPUs (AMD EPYC, Intel Xeon).", "HSE06 single point, 4 runs (164 atoms): 465 to 847 s each on 16 vCPUs (AMD EPYC, Intel Xeon)."]}